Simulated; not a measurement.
{"formula": "Ti2CrCoIr2Ga2", "space_group": "P-4m2", "property": "Bader charges", "method": {"name": "r²SCAN, with Bader's analysis of the density", "program": "our DFT code", "known_error": "In our tests on over 100 crystals, our DFT code's and VASP's mean charges of an element differed by 0.01 e in the median, and by about 0.3 e at most, in perchlorates, where our DFT code's match a calculation with all the electrons."}, "notes": ["Sites are numbered by element in the order of the structure's list, and are given only where an element's atoms differ by 0.05 e or more.", "A Bader charge is not an oxidation state: in a salt it's usually smaller, and in an alloy it also counts how the atoms share the space.", "Our own script averages the atoms' charges, and gives any maximum of the density on a bond between two like atoms of a non-metal or metalloid to those atoms.", "Electrons between the atoms, as in an electride, count as an atom's unless the density has a maximum there.", "The values leave out spin–orbit coupling.", "The remaining notes are on the crystal's structure and ground state.", "r²SCAN can give a metal moments that are too large, or that the real one lacks, and can choose the wrong order."], "structure": {"cell": {"a": 4.265, "c": 6.093}, "sites": [["Ti", "2g", 0, 0.5, 0.258], ["Cr", "1a", 0, 0, 0], ["Co", "1c", 0.5, 0.5, 0.5], ["Ir", "1b", 0.5, 0.5, 0], ["Ir", "1d", 0, 0, 0.5], ["Ga", "2g", 0, 0.5, 0.7418]], "relaxed_in": "r²SCAN", "starting_structure": "a calculated one from the Open Quantum Materials Database"}, "values": {"mean_charges_e": {"Ti": 1.43, "Cr": 0.51, "Co": -0.14, "Ir": -1.86, "Ga": 0.25}, "charges_of_unlike_sites_e": {"Ir1": -1.9, "Ir2": -1.82}, "mean_basin_volumes_Å3": {"Ti": 9.2, "Cr": 11.8, "Co": 12.4, "Ir": 21.8, "Ga": 12.3}}, "ground_state": {"method": "r²SCAN", "program": "our DFT code", "energy_above_hull_meV_per_atom": 0, "magnetic_order": "ferrimagnetic"}, "run_times": {"this_property": ["Our DFT code, r²SCAN single point with Bader charges (8 atoms, 768 k-points, spin-polarised): 1.7 min on 4 vCPUs (AMD EPYC)."]}}